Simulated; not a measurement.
{"formula": "SrGa2Te2Se2", "space_group": "Cccm", "property": "spin–orbit splittings at the band edges", "method": {"name": "r²SCAN with spin–orbit coupling", "program": "dft", "known_error": "In our tests on 11 semiconductors with no atom heavier than tellurium, r²SCAN's split-off energies were typically 5% under the measured ones (in Carrier and Wei, arXiv:cond-mat/0403409), while its gaps are usually too narrow, and its spin splittings have had only one test against measurement (Sakano et al., arXiv:1205.3005)."}, "notes": ["The bands, and so the gap, were made self-consistent with spin–orbit coupling, with no atom moved.", "The crystal has an inversion, which with time reversal keeps every level twofold, so no band's spins are split.", "Coordinates of k are in the reciprocal axes of the conventional cell.", "The remaining notes are on the crystal's structure and ground state.", "The gap in r²SCAN+rVV10 is typically 20 to 30% too narrow, by our tests."], "values": {"r²SCAN_gap_without_the_coupling_eV": 1.32, "r²SCAN_gap_with_the_coupling_eV": 1.26, "valence_top_at": "near k = (0, 0.38, 0)", "conduction_bottom_at": "zone-boundary point k = (0, 1, 0)", "valence_spin_splitting_meV": 0, "valence_spin_splitting_coefficient_α_eV_Å": 0, "conduction_spin_splitting_meV": 0, "conduction_spin_splitting_coefficient_α_eV_Å": 0}, "structure": {"cell": {"a": 6.536, "b": 11.247, "c": 11.407}, "sites": [["Sr", "4a", 0, 0, 0.25], ["Ga", "8l", 0.0121, 0.2629, 0], ["Te", "8k", 0.25, 0.25, 0.3258], ["Se", "8l", 0.228, 0.0843, 0]], "relaxed_in": "r²SCAN+rVV10", "starting_structure": "a calculated one, made by putting other elements into a structure from the Materials Project or the Crystallography Open Database and relaxing it with the learned potential PET-OMat"}, "ground_state": {"method": "r²SCAN+rVV10", "program": "dft", "energy_above_hull_meV_per_atom": 21, "magnetic_order": "none"}, "notes_on_the_results": {"notes": ["Without the coupling, neither edge is a threefold level that lies clear of the other bands, so no split-off energy is given."]}, "run_times": {"this_property": ["r²SCAN single point, 2 runs (14 atoms): 21 s (24 k-points) and 26 s (108 k-points) on 4 vCPUs (Intel Xeon).", "r²SCAN single point with band energies, 3 runs (14 atoms, 24 k-points): from 14 s (bands at 7 k-points) to 33 s (bands at 55 k-points) on 4 vCPUs (Intel Xeon 6975P-C), summing to 63 s.", "r²SCAN+SOC single point with band energies (14 atoms, 24 k-points, with a search for the band edges over many further k-points): 27 s on 16 vCPUs (AMD EPYC).", "Together these used 15 vCPU-minutes."]}}